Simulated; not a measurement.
{"reaction": "SiMeCl3 + NH3 → SiMeCl2(NH2) + HCl", "what": "Exchange of Cl in trichloro(methyl)silane with NH3, in the gas", "ligands": {"Me": "methyl", "NH2": "amido"}, "about": "Each species is calculated as one uncharged molecule in vacuum, in its lowest form found, whatever its form in a real solid, liquid or vapour. Molecules are chosen to fill series, and some have never been made.", "series": ["Exchange of X in SiMeX3 with NH3, in the gas", "Exchange of Cl in SiCl3Z with NH3, in the gas", "Exchange of Cl in SiMeCl3 with a co-reactant, in the gas"], "method": {"program": "The DFT code, in Gaussian basis sets, with all electrons and scalar relativity (X2C).", "structures": "Shapes, conformers and spins were searched with the learned potential OrbMol-v2. The lowest few of each spin were then relaxed in PBE0-D3(BJ), which also gave the harmonic vibrations. That used x2c-TZVPPall on C and H, and the energies' basis on other atoms.", "energies": "Single points on those structures, each with a search for lower electronic states, in x2c-TZVPPall (quadruple zeta from K on) with added diffuse functions, and with no counterpoise correction. Open shells are unrestricted, and so is a singlet where that lowers it. Each species has the spin that is lowest in ωB97M-V, which is the main method. ωB97M(2) is a double hybrid.", "CCSD(T)": "On restricted Hartree–Fock orbitals, in x2c-TZVPPall, plus MP2's change on going to x2c-QZVPPall with added diffuse functions. Hf to Hg instead have cc-pwCVTZ-PP and cc-pwCVQZ-PP, with core potentials. The valence is correlated, with any shells just under it, and the rest is frozen. It isn't extrapolated to a complete basis.", "thermal_terms": "An ideal gas at 1 bar, of rigid rotors with PBE0-D3(BJ)'s unscaled harmonic vibrations. The entropy of modes under about 100 cm⁻¹ is damped by Grimme's formula. Only one conformer counts, so entropies and free energies of floppy molecules are rough. All the methods share these terms, and the spin–orbit shift.", "charges_and_bond_orders": "Intrinsic charges and spin populations come from the DFT code's own form of intrinsic atomic orbitals, and bond orders are Wiberg–Mayer indices in similar orbitals.", "spin_orbit_coupling": "Only degenerate radicals' first-order lowering is counted, from their PBE0 orbitals, or for a free atom from the DFT code's built-in PBE atom."}, "check_against_measurements": "On 30 measured exchange enthalpies (nearly all the mean, per ligand, of replacing all of a centre's halides, methyls or hydrides with HF or water), ωB97M-V is off by a mean of 5 kJ/mol (11%), and passes the marks that were set beforehand. Its changes between like molecules are 19% off, and 58 of the 58 clear ones have the right sign. The other methods' mean errors are PBE0-D3(BJ) 15% on 32, r²SCAN-D4 10% on 32, ωB97M(2) 9.7%, CCSD(T) 7.6%. Cases that the two ωB97M functionals were probably fitted to don't count for those.", "check_of_the_search": "Of 139 random reactions that were searched again, with 2.5 times the effort and other random starts, 0 of 263 species and 2 of 32 saddles came out over 4 kJ/mol lower. The largest fall in a barrier was 41 kJ/mol (13%). The reaction enthalpies moved by a mean of 0.1 kJ/mol (0.04%). That leaves out 1 whose repeat hadn't ended.", "products_less_reactants": {"enthalpy_at_298_K_kJ_per_mol": {"ωB97M-V": 25.9, "PBE0-D3(BJ)": 28.7, "r²SCAN-D4": 28.2, "ωB97M(2)": 25.5, "CCSD(T)": 24.5}, "agreement": "The 5 values agree on its sign. They span 4 kJ/mol, or 16% of ωB97M-V's.", "its_parts_kJ_per_mol": {"ωB97M-V electronic energy": 34.0, "spin–orbit shift": 0.0, "PBE0-D3(BJ) zero-point energy": -8.5, "heating to 298 K": 0.4}, "PBE0-D3(BJ)_entropy_at_298_K_J_per_mol_K": 13, "ωB97M-V_Gibbs_energy_at_1_bar_kJ_per_mol": {"298 K": 22, "500 K": 19, "700 K": 15}, "D3(BJ)_dispersion's_part_of_PBE0's_value_kJ_per_mol": 0.4}, "barrier": {"path": "One step, in the reactant's spin, in which one molecule of the co-reactant binds to the centre, and passes a hydrogen to the leaving ligand's donor atom. No other mechanism was searched, and one may be faster. Any complex of the two reactants isn't calculated here. Where a Lewis acid meets a base such as NH3 or H2O, the barrier from their complex can be higher by 100 kJ/mol or more.", "search": "It's the lowest found in 16 tries with the learned potential OrbMol-v2, refined in PBE0-D3(BJ). It was followed downhill to both sides in PBE0-D3(BJ) too.", "check_against_measurements": "This kind of step is unchecked, as the check had no such case. A check on 9 measured activation energies (of β-hydride elimination from alkyls of B, Al and Ga, and of the decay of SiH4, Si2H6 and GeH4) missed its marks, as only 5 gave a saddle in PBE0. With ωB97M-V added for such saddles, 9 of the same cases give one, and ωB97M-V is off by a mean of 10 kJ/mol (6.3%), and most on Si2H6, whose saddle lies under its products. Its changes between like molecules are 83% off, and too few are clear for a verdict.", "from_the_separate_reactants_to_the_saddle_without_tunnelling": {"enthalpy_at_298_K_kJ_per_mol": {"ωB97M-V": 55.6, "PBE0-D3(BJ)": 48.9, "r²SCAN-D4": 50.5, "ωB97M(2)": 59.3, "CCSD(T)": 62.2}, "agreement": "The 5 values agree on its sign. They span 13 kJ/mol, or 24% of ωB97M-V's.", "its_parts_kJ_per_mol": {"ωB97M-V electronic energy": 53.4, "spin–orbit shift": 0.0, "PBE0-D3(BJ) zero-point energy": 7.5, "heating to 298 K": -5.3}, "PBE0-D3(BJ)_entropy_at_298_K_J_per_mol_K": -143, "ωB97M-V_Gibbs_energy_at_1_bar_kJ_per_mol": {"298 K": 98, "500 K": 129, "700 K": 159}, "D3(BJ)_dispersion's_part_of_PBE0's_value_kJ_per_mol": -10.8}, "saddle_in_PBE0-D3(BJ)": {"imaginary_wavenumber_cm⁻¹": 152, "breaking": [{"bond": "N–H", "length_Å": 1.087, "order": 0.64}, {"bond": "Si–Cl", "length_Å": 2.895, "order": 0.16}], "forming": [{"bond": "Cl–H", "length_Å": 1.834, "order": 0.23}, {"bond": "Si–N", "length_Å": 1.847, "order": 0.63}], "moving_hydrogen's_intrinsic_charge_e": 0.33, "centre's_intrinsic_charge_e": 1.25, "atoms_Å": "Si 0.000 0.000 0.000; C -0.238 -0.729 -1.669; H -0.397 -1.805 -1.577; H -1.125 -0.304 -2.133; H 0.655 -0.548 -2.268; Cl -0.463 1.937 0.355; Cl 2.058 -0.108 0.344; Cl -2.844 -0.532 0.097; N -0.492 -0.973 1.491; H -1.561 -1.034 1.308; H -0.050 -1.887 1.531; H -0.280 -0.472 2.349"}}, "rates": {"method": "Transition-state theory for this one path, with no tunnelling or recrossing, for a free precursor molecule in 100 Pa of the co-reactant. It's capped where the step or its reverse would outrun the collisions of hard spheres 5 Å across. Where the two bind by over about 90 kJ/mol, most of the precursor can be held as their complex, and reacts more slowly than this. It's the forward rate alone, in the high-pressure limit, so a small molecule at a reactor's pressure can be far slower, and a surface far faster. The rates aren't checked against measurements, and an error of 10 kJ/mol changes one 8-fold at 300 °C. The methods share their entropies, whose error can be tenfold too, and isn't in the spread.", "200 °C": {"log10_of_the_rate_per_s": {"ωB97M-V": -3.7, "PBE0-D3(BJ)": -3.0, "r²SCAN-D4": -3.2, "ωB97M(2)": -4.2, "CCSD(T)": -4.5}, "spread_across_methods_in_powers_of_ten": 1.5, "in_ωB97M-V": {"set_by": "the saddle", "ΔH_kJ_per_mol": 55, "log10_of_the_prefactor_of_exp(−ΔH/RT)_per_s": 2.3}}, "300 °C": {"log10_of_the_rate_per_s": {"ωB97M-V": -2.6, "PBE0-D3(BJ)": -2.0, "r²SCAN-D4": -2.2, "ωB97M(2)": -3.0, "CCSD(T)": -3.3}, "spread_across_methods_in_powers_of_ten": 1.2, "in_ωB97M-V": {"set_by": "the saddle", "ΔH_kJ_per_mol": 55, "log10_of_the_prefactor_of_exp(−ΔH/RT)_per_s": 2.4}}, "400 °C": {"log10_of_the_rate_per_s": {"ωB97M-V": -1.9, "PBE0-D3(BJ)": -1.3, "r²SCAN-D4": -1.5, "ωB97M(2)": -2.2, "CCSD(T)": -2.4}, "spread_across_methods_in_powers_of_ten": 1.0, "in_ωB97M-V": {"set_by": "the saddle", "ΔH_kJ_per_mol": 55, "log10_of_the_prefactor_of_exp(−ΔH/RT)_per_s": 2.4}}}, "species": [{"species": "SiMeCl3", "name": "trichloro(methyl)silane", "formula": "CH3Cl3Si", "spin": "singlet", "starts_relaxed": {"by the learned potential": 16, "by DFT, until clearly higher": 3}, "in_PBE0-D3(BJ)": {"bonds_to_the_centre": [{"ligand": "Me", "count": 1, "distances_Å": {"Si–C": 1.84}, "bond_order": 0.88, "relaxed_force_constant_N_per_m": 314, "ligand's_intrinsic_charge_e": -0.24}, {"ligand": "Cl", "count": 3, "distances_Å": {"Si–Cl": 2.04}, "bond_order": 0.89, "relaxed_force_constant_N_per_m": 287, "ligand's_intrinsic_charge_e": -0.31}], "angles_degrees": {"C–Si–Cl": [111], "Cl–Si–Cl": [108]}, "centre's_charge_e": {"intrinsic": 1.17, "Bader": 2.91}, "dipole_moment_D": 1.97, "highest_filled_level_eV": -9.18, "orbital_gap_eV": 8.76, "zero_point_energy_kJ_per_mol": 111.7, "entropy_at_298_K_J_per_mol_K": 350, "strongest_harmonic_infrared_bands_[cm⁻¹,km/mol]": [[449, 18], [580, 272], [764, 64], [813, 152], [1283, 27]], "atoms_Å": "Si 0.000 0.000 0.000; C 0.174 -1.254 -1.335; H 0.106 -2.258 -0.913; H -0.620 -1.124 -2.072; H 1.140 -1.140 -1.828; Cl 0.123 1.887 -0.764; Cl 1.474 -0.222 1.393; Cl -1.800 -0.192 0.939"}}, {"species": "NH3", "name": "ammonia", "formula": "H3N", "smiles": "N", "spin": "singlet"}, {"species": "SiMeCl2(NH2)", "name": "aminodichloro(methyl)silane", "formula": "CH5Cl2NSi", "spin": "singlet", "starts_relaxed": {"by the learned potential": 24, "by DFT, until clearly higher": 2}, "in_PBE0-D3(BJ)": {"bonds_to_the_centre": [{"ligand": "Me", "count": 1, "distances_Å": {"Si–C": 1.844}, "bond_order": 0.87, "relaxed_force_constant_N_per_m": 312, "ligand's_intrinsic_charge_e": -0.27}, {"ligand": "Cl", "count": 1, "distances_Å": {"Si–Cl": 2.067}, "bond_order": 0.83, "relaxed_force_constant_N_per_m": 255, "ligand's_intrinsic_charge_e": -0.36}, {"ligand": "Cl", "count": 1, "distances_Å": {"Si–Cl": 2.051}, "bond_order": 0.88, "relaxed_force_constant_N_per_m": 277, "ligand's_intrinsic_charge_e": -0.33}, {"ligand": "NH2", "count": 1, "distances_Å": {"Si–N": 1.698}, "bond_order": 0.91, "relaxed_force_constant_N_per_m": 422, "ligand's_intrinsic_charge_e": -0.34}], "angles_degrees": {"C–Si–Cl": [108, 112], "C–Si–N": [112], "Cl–Si–Cl": [106], "Cl–Si–N": [106, 114]}, "centre's_charge_e": {"intrinsic": 1.29, "Bader": 2.98}, "dipole_moment_D": 2.42, "highest_filled_level_eV": -8.07, "orbital_gap_eV": 7.64, "zero_point_energy_kJ_per_mol": 175.8, "entropy_at_298_K_J_per_mol_K": 369, "strongest_harmonic_infrared_bands_[cm⁻¹,km/mol]": [[426, 124], [553, 180], [810, 69], [881, 96], [911, 134]], "atoms_Å": "Si 0.000 0.000 0.000; C -1.197 -1.394 -0.154; H -0.762 -2.311 0.248; H -1.453 -1.555 -1.202; H -2.107 -1.176 0.406; Cl 0.287 0.357 2.016; Cl -0.755 1.736 -0.788; N 1.439 -0.314 -0.846; H 1.951 -1.161 -0.659; H 2.062 0.446 -1.065"}}, {"species": "HCl", "name": "hydrogen chloride", "formula": "HCl", "smiles": "Cl", "spin": "singlet"}], "run_times": ["search over shapes, conformers and spins, with the learned potential OrbMol-v2, 4 runs (2 to 10 atoms): 9 to 44 s each on 4 vCPUs (AMD EPYC).", "PBE0-D3(BJ) relaxations and vibrations, in the DFT code, 4 runs (2 to 10 atoms): 4 to 171 s each on 4 vCPUs (AMD EPYC).", "single points in four functionals, with PBE0's charges and bond orders, in the DFT code, 5 runs (2 to 12 atoms): 8 to 101 s each on 4 vCPUs (AMD EPYC).", "CCSD(T) in a triple-zeta basis, and MP2 in a quadruple-zeta one, in the DFT code (8 atoms): 34 s on 8 vCPUs (AMD EPYC).", "CCSD(T) in a triple-zeta basis, and MP2 in a quadruple-zeta one, in the DFT code, 2 runs (2 to 4 atoms): 3 s each on 4 vCPUs (AMD EPYC).", "CCSD(T) in a triple-zeta basis, and MP2 in a quadruple-zeta one, in the DFT code, 2 runs (10 to 12 atoms): 28 to 70 s each on 16 vCPUs (AMD EPYC).", "search for the saddle point, with the learned potential OrbMol-v2 (12 atoms): 115 s on 4 vCPUs (AMD EPYC).", "PBE0-D3(BJ) saddle search and vibrations, in the DFT code (12 atoms): 269 s on 4 vCPUs (AMD EPYC)."]}